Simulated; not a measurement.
{"formula": "Ta4NbGe3", "space_group": "I4/mcm", "property": "Bader charges", "method": {"name": "r²SCAN, with Bader's analysis of the density", "program": "our DFT code", "known_error": "In our tests on over 100 crystals, our DFT code's and VASP's mean charges of an element differed by 0.01 e in the median, and by about 0.3 e at most, in perchlorates, where our DFT code's match a calculation with all the electrons."}, "notes": ["Sites are numbered by element in the order of the structure's list, and are given only where an element's atoms differ by 0.05 e or more.", "A Bader charge is not an oxidation state: in a salt it's usually smaller, and in an alloy it also counts how the atoms share the space.", "Our own script averages the atoms' charges, and gives any maximum of the density on a bond between two like atoms of a non-metal or metalloid to those atoms.", "Electrons between the atoms, as in an electride, count as an atom's unless the density has a maximum there.", "The values leave out spin–orbit coupling."], "values": {"mean_charges_e": {"Ta": 0.72, "Nb": 0.68, "Ge": -1.19}, "charges_of_unlike_sites_e": {"Ge1": -1.15, "Ge2": -1.21}, "mean_basin_volumes_Å3": {"Ta": 15.9, "Nb": 14.6, "Ge": 17.8}}, "structure": {"cell": {"a": 10.131, "c": 5.138}, "sites": [["Ta", "16k", 0.0747, 0.2225, 0], ["Nb", "4b", 0, 0.5, 0.25], ["Ge", "4a", 0, 0, 0.25], ["Ge", "8h", 0.1668, 0.6668, 0]], "relaxed_in": "r²SCAN", "starting_structure": "a calculated one, made by putting other elements into a structure from the Materials Project or the Crystallography Open Database and relaxing it with the learned potential PET-OMat"}, "ground_state": {"method": "r²SCAN", "program": "our DFT code", "energy_above_hull_meV_per_atom": 29, "magnetic_order": "none"}, "run_times": {"this_property": ["Our DFT code, r²SCAN single point with Bader charges (16 atoms, 360 k-points): 63 s on 4 vCPUs (AMD EPYC)."]}}